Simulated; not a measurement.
{"formula": "La2ZrS5", "space_group": "Pnma", "property": "relaxed structure and ground state", "method": {"name": "r²SCAN0", "program": "dft", "in_general": "The crystal is relaxed with density functional theory in a plane-wave PAW code, using r²SCAN0, a hybrid of r²SCAN with a quarter of exact exchange, with spin. DFT starts from a learned potential's guess (PET-MAD or PET-OMat) where that lies near the starting structure, and from the starting structure too where the guess goes far. A few collinear magnetic orders are tried wherever a moment survives, and the relaxation keeps the starting symmetry unless such an order lowers it. All this is at 0 K, for perfectly ordered crystals, without zero-point energy, spin–orbit coupling, a Hubbard U or long-range dispersion forces. Here r²SCAN relaxes each crystal first and searches its magnetic orders. r²SCAN0 then relaxes it again on a coarser k-mesh, and its energy is corrected to the usual mesh by the change that r²SCAN shows between the two. In HSE06, where we tested it, that leaves an error of about 2 meV per atom in an insulator, and up to 20 in a metal. Where both functionals give a crystal no moments and a gap of over 0.15 eV, and r²SCAN shows that the coarser mesh displaces its structure, that is corrected in the same way.", "caveats": ["r²SCAN0 is meant for wide gaps. In our tests, those that it put under 5 eV were 0.8 eV too wide on average."]}, "structure": {"cell": {"a": 11.587, "b": 8.2, "c": 7.429}, "sites": [["La", "8d", 0.1724, 0.0012, 0.052], ["Zr", "4c", 0.0089, 0.25, 0.5724], ["S", "4c", 0.0048, 0.25, 0.9398], ["S", "4c", 0.1895, 0.25, 0.3574], ["S", "4c", 0.2934, 0.25, 0.8361], ["S", "8d", 0.0763, 0.5339, 0.6731]], "relaxed_in": "r²SCAN0", "starting_structure": "a measured one from the Crystallography Open Database", "before_relaxation": {"space_group": "Pnma", "cell": {"a": 11.478, "b": 8.201, "c": 7.38}, "sites": [["La", "8d", 0.1712, 0.0018, 0.0584], ["Zr", "4c", 0.01, 0.25, 0.5709], ["S", "4c", 0.0044, 0.25, 0.9423], ["S", "4c", 0.1931, 0.25, 0.3594], ["S", "4c", 0.2915, 0.25, 0.84], ["S", "8d", 0.0736, 0.5347, 0.6777]]}}, "values": {"volume_Å3_per_atom": 22.06, "density_g_per_cm3": 4.98, "formation_energy_eV_per_atom": -2.432, "band_gap_eV": 2.77, "least_direct_gap_eV": 2.77, "magnetic_order": "none"}, "measured": ["Measured at 100 K: a = 11.478 Å, b = 8.201 Å and c = 7.380 Å (Raw and Ibers, Acta Crystallographica E, 2011; COD 2232987). The relaxed volume is 1.6% larger. In the measured cell, the relaxed fractional coordinates put every atom within 0.05 Å of its measured place."], "notes_on_the_results": {"notes": ["Relaxed La₂ZrS₅: space group Pnma, 32 atoms in the primitive cell, 22.06 Å³ per atom, 4.98 g/cm³", "Neighbours: La has 9 S (8 at 2.91 to 3.06 and 1 at 3.54 Å). Zr has 7 S at 2.57 to 2.73 Å. S1 has 1 Zr at 2.73 Å and 4 La (2 at 2.91 and 2 at 2.94 Å). S2 has 1 Zr at 2.63 Å and 4 La (2 at 2.98 and 2 at 3.06 Å). S3 has 1 Zr at 2.59 Å and 4 La (2 at 2.95 and 2 at 2.98 Å). S4 has 2 Zr at 2.57 and 2.73 Å (106° apart) and 3 La (1 at 3.04, 1 at 3.06 and 1 at 3.54 Å).", "Formation energy: −2.432 eV per atom, from double hcp La (space group P6_3/mmc), ω-Zr (space group P6/mmm; r²SCAN0 puts this form 18 meV per atom lower than hcp Zr) and orthorhombic S₈ (space group Fddd).", "Magnetism: no moments.", "r²SCAN had relaxed the crystal to 22.19 Å³ per atom.", "Band gap (r²SCAN0): 2.77 eV, direct, at Γ. On this structure r²SCAN's gap is 1.42 eV, and direct. r²SCAN0 is meant for wide gaps. In our tests, those that it put under 5 eV were 0.8 eV too wide on average."]}, "run_times": {"this_calculation": ["The learned potential PET-MAD, first guess at the structure, which DFT may not use (32 atoms): 15 s on 4 vCPUs (AMD EPYC).", "r²SCAN single point, 3 runs (32 atoms): from 15 s (72 k-points) to 44 s (64 k-points) on 16 vCPUs, summing to 80 s.", "r²SCAN single point (32 atoms, 8 k-points): 13 s on 4 vCPUs (AMD EPYC).", "r²SCAN relaxation (32 atoms, 18 k-points, 7 steps): 17 s on 16 vCPUs (AMD EPYC).", "r²SCAN0 relaxation (32 atoms, 8 k-points, 5 steps): 65 s on 32 vCPUs (AMD EPYC).", "r²SCAN single point with band energies (32 atoms, 18 k-points, bands at 60 k-points): 34 s on 16 vCPUs (AMD EPYC).", "r²SCAN single point with band energies (32 atoms, 18 k-points, bands at 5 k-points): 25 s on 4 vCPUs (AMD EPYC).", "r²SCAN0 single point (32 atoms, 24 k-points): 28 s on 32 vCPUs (AMD EPYC).", "Together these used 88 vCPU-minutes."]}}